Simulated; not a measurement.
{"formula": "Tl2HfBr4F2", "space_group": "C2/m", "property": "electric field gradients and quadrupole couplings", "method": {"name": "r²SCAN+rVV10", "program": "dft", "known_error": "In our tests on 74 crystals, 83 quadrupole couplings of various elements lay typically 10% from the measured ones, and within 25% four times in five, though small ones can be far off."}, "notes": ["The gradients are for atoms at rest. Vzz is the tensor's principal value of largest size. A coupling is the size of eQVzz/h, for the isotope's tabulated quadrupole moment Q (Stone, IAEA, INDC(NDS)-0833, 2021).", "Spin–orbit coupling is left out, which can move the gradients at and beside Tl and Hf. In our tests it moved some heavy elements' by next to nothing, and Bi's in Bi₂Se₃ by over half.", "We haven't compared a gradient at Tl with measurement, so the known error doesn't cover it.", "The remaining notes are on the crystal's structure and ground state.", "The gap of a halide in r²SCAN+rVV10 is typically 25 to 35% too narrow, by our tests."], "caution": "Some of these results are doubtful; see the notes after them.", "values": {"sites": {"Tl": {"Vzz_1e21_V_per_m2": -3.63, "asymmetry": 0.51}, "Hf": {"Vzz_1e21_V_per_m2": -49.5, "asymmetry": 0.03, "isotope": "177Hf", "quadrupole_coupling_size_MHz": 4036, "highest_NQR_line_MHz": 865}, "Br": {"Vzz_1e21_V_per_m2": 13.6, "asymmetry": 0.88, "Vzz_axis": "towards a neighbouring Hf", "isotope": "79Br", "quadrupole_coupling_size_MHz": 101, "highest_NQR_line_MHz": 56.8}, "F": {"Vzz_1e21_V_per_m2": 2.34, "asymmetry": 0.36}}}, "structure": {"cell": {"a": 11.436, "b": 7.449, "c": 5.71, "beta": 101.11}, "sites": [["Tl", "4i", 0.3263, 0, 0.6841], ["Hf", "2a", 0, 0, 0], ["Br", "8j", 0.104, 0.2529, 0.7927], ["F", "4i", 0.1365, 0, 0.2679]], "relaxed_in": "r²SCAN+rVV10", "starting_structure": "a calculated one from the Alexandria database"}, "ground_state": {"method": "r²SCAN+rVV10", "program": "dft", "energy_above_hull_meV_per_atom": 76, "magnetic_order": "none"}, "notes_on_the_results": {"notes": ["By Löwdin's projections, Br's p orbital along the axis of Vzz holds 1.71 electrons, and the two across it 1.82 each on average. These counts move charge from anions to cations, so they compare only between sites with like neighbours, and to about 0.03 electron. In our tests an imbalance of under 0.2 electron followed the gradient poorly.", "Where the asymmetry is near 1, Vzz's sign and axis say little."]}, "run_times": {"this_property": ["r²SCAN+rVV10 single point with electric field gradients (9 atoms, 180 k-points): 27 s on 4 vCPUs (Intel Xeon).", "r²SCAN+rVV10 single point (9 atoms, 180 k-points): 31 s on 4 vCPUs (Intel Xeon).", "Together these used 3.9 vCPU-minutes."]}}